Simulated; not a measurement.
{"formula": "Cs2MnF5", "space_group": "P4/mmm", "property": "lattice thermal conductivity", "of": {"temperature_K": 300}, "method": {"name": "the phonons' Boltzmann equation with three-phonon, four-phonon and isotope scattering but none by spins, and wave-like tunnelling between branches, on forces from r²SCAN+U", "program": "The DFT code, phono3py 4.13 and FourPhonon 1.3, with our own scripts for the force constants", "known_error": "In our test of r²SCAN near 300 K on 7 crystals with such strongly damped phonons, it was typically a factor of 1.4 from the measured value, and mostly too low. None of those was a metal or a magnet, or held hydrogen."}, "notes": ["The crystal is taken as perfectly ordered, and any mixing of its elements on one kind of site, as in a solid solution, would usually lower the conductivity, and greatly if their masses differ widely.", "The conductivity is a mean over directions, for the perfect lattice as it is at 0 K, whether or not that survives to this temperature.", "The force constants were fitted to the forces in 48 randomly displaced supercells, with Born charges found by perturbation theory with PBEsol+U, on the crystal as relaxed in that, with a U of 3.9 eV on Mn.", "The forces are those of the antiferromagnetic state that was calculated, at 0 K. Heat that the spins carry is left out, and so is their scattering of phonons. That scattering would lower the lattice's part, above all where the spins are disordered. In our test at 300 K, MnF₂, MnO and MnTe, and NiO and Fe₂O₃ with a U, came out at 0.7 to 1.4 times their measured conductivities, but Cr₂O₃ at 3.4 times.", "The strongest bonds set the cubic forces' share, which says little of a loosely held atom.", "The carriers' medians are weighted by the heat that each mode carries, and that of the free path needn't be the product of the other two. These medians follow whichever modes still carry the heat, so more scattering can raise them.", "The carriers' speed along a direction is only its part that way, and the figures that name no direction are of the mean.", "Branches are counted from the lowest at each wavevector.", "The phonons' mesh has 1,215 wavevectors, and a listed mode's share of the heat is that of all its equivalent wavevectors together. The modes nearest Γ also stand for the longer waves that the mesh misses, so their shares, and those of the lowest frequencies, depend on the mesh. The four-phonon rates are sampled at random, so the lifetime and share of a mode that is scattered mostly that way can be far off.", "Tunnelling between branches is in the conductivity, and is left out of the shares of the heat and of the medians.", "The heat capacity and the diffusivity too are the vibrations' alone.", "Wavevectors q are in the reciprocal axes of the conventional cell.", "The remaining notes are on the crystal's structure and ground state.", "In our tests on five chlorides and bromides, the gap in r²SCAN with a U was up to 1.5 eV too narrow. We have tested no fluoride, whose gap may be several eV too narrow.", "r²SCAN+U can choose the wrong magnetic order, or give one to a crystal that really has none."], "caution": "Some of these results are doubtful; see the notes after them.", "values": {"conductivity_W_per_m_K": 1.1, "conductivity_by_axis_W_per_m_K": {"a": 0.78, "b": 0.78, "c": 1.6}, "isotopically_pure_conductivity_W_per_m_K": 1.1, "conductivity_in_100_nm_grains_W_per_m_K": 0.91, "conductivity_by_axis_within_one_100_nm_grain_W_per_m_K": {"a": 0.64, "b": 0.64, "c": 1.4}, "frequency_below_which_heat_is_carried_in_100_nm_grains_cm-1": {"50%": 56, "90%": 301}, "percent_of_heat_by_the_lowest_three_branches_in_100_nm_grains": 49, "lattice_thermal_diffusivity_mm2_per_s": 0.63, "isochoric_heat_capacity_MJ_per_m3_K": 1.69, "heat_carriers": {"median_free_path_nm": 4.0, "median_speed_km_per_s": 1.7, "median_lifetime_ps": 3.1, "percent_of_heat_capacity_that_carries_half_the_heat": 3.6}, "heat_carriers_along_the_best_direction": {"median_speed_km_per_s": 1.8, "median_lifetime_ps": 1.6, "percent_of_heat_capacity_that_carries_half_the_heat": 3.9}, "heat_carriers_along_the_worst_direction": {"median_speed_km_per_s": 1.2, "median_lifetime_ps": 5.7, "percent_of_heat_capacity_that_carries_half_the_heat": 0.71}, "frequency_below_which_heat_is_carried_cm-1": {"50%": 44, "90%": 292}, "percent_of_heat_by_frequency_cm-1": {"0 to 50": 55, "50 to 100": 13, "100 to 150": 7, "150 to 200": 4, "200 to 250": 5, "250 to 300": 7, "300 to 350": 5, "over 350": 4}, "percent_of_heat_by_branch": {"1": 17, "2": 16, "3": 23, "4": 3, "5": 1, "6": 6, "7 to 24": 34}, "modes_that_carry_the_most_heat": [{"branch": 1, "at": "q = (1/9, 0, 0)", "equivalent_wavevectors": 4, "frequency_cm-1": 7, "speed_km_per_s": 1.2, "lifetime_ps": 150, "percent_of_heat": 3.7}, {"branch": 3, "at": "q = (1/9, 0, 0)", "equivalent_wavevectors": 4, "frequency_cm-1": 18, "speed_km_per_s": 2.8, "lifetime_ps": 28, "percent_of_heat": 3.7}, {"branch": 3, "at": "q = (0, 0, 1/15)", "equivalent_wavevectors": 2, "frequency_cm-1": 21, "speed_km_per_s": 3.9, "lifetime_ps": 30, "percent_of_heat": 3.3}, {"branch": 2, "at": "q = (1/9, 0, 1/15)", "equivalent_wavevectors": 8, "frequency_cm-1": 16, "speed_km_per_s": 1.9, "lifetime_ps": 33, "percent_of_heat": 3.0}, {"branch": 3, "at": "q = (1/9, 0, 1/15)", "equivalent_wavevectors": 8, "frequency_cm-1": 26, "speed_km_per_s": 3.2, "lifetime_ps": 8.9, "percent_of_heat": 2.5}, {"branch": 3, "at": "q = (1/9, 1/9, 1/15)", "equivalent_wavevectors": 8, "frequency_cm-1": 30, "speed_km_per_s": 3.1, "lifetime_ps": 7.5, "percent_of_heat": 1.7}, {"branch": 3, "at": "q = (1/9, 1/9, 0)", "equivalent_wavevectors": 4, "frequency_cm-1": 21, "speed_km_per_s": 2.5, "lifetime_ps": 19, "percent_of_heat": 1.6}, {"branch": 1, "at": "q = (1/9, 0, 1/15)", "equivalent_wavevectors": 8, "frequency_cm-1": 12, "speed_km_per_s": 1.7, "lifetime_ps": 22, "percent_of_heat": 1.6}], "heat_capacity_weighted_anharmonic_linewidth_percent_of_frequency": 7.1, "cubic_forces_at_classical_thermal_displacements_percent_of_harmonic": 22, "four_phonon_percent_of_heat_carrying_phonons_scattering": 18, "tunnelling_percent_of_conductivity": 12}, "structure": {"cell": {"a": 6.382, "c": 4.268}, "sites": [["Cs", "2e", 0, 0.5, 0.5], ["Mn", "1a", 0, 0, 0], ["F", "1b", 0, 0, 0.5], ["F", "4j", 0.2068, 0.2068, 0]], "relaxed_in": "r²SCAN+U (U = 1.7 eV on Mn)", "starting_structure": "a calculated one from the Materials Project"}, "ground_state": {"method": "r²SCAN+U", "program": "dft", "energy_above_hull_meV_per_atom": 0, "magnetic_order": "antiferromagnetic"}, "notes_on_the_results": {"notes": ["The conductivity would be 28% higher without four-phonon scattering, and 1% higher in the relaxation-time approximation.", "Our own correction for the longest sound waves, which phono3py's mesh samples poorly, gives 9% of the conductivity.", "The grains' walls are taken to scatter every phonon. The conductivity in grains includes 0.13 W/(m K) of tunnelling, which was calculated again with the walls' scattering added to the modes' widths. The values by axis within one grain include tunnelling.", "Tunnelling isn't calculated again for the mean values without four-phonon scattering and with one isotope of each element, but is held at 0.13 W/(m K).", "By the fitted force constants, the lowest optical mode at Γ is 54 cm⁻¹, moving the atoms mostly perpendicular to c, with 85% of its kinetic energy on Cs; and the lowest mode of the waves that double the cell, at M, is 14 cm⁻¹, moving the atoms mostly perpendicular to c, with 92% of its kinetic energy on Cs. Under 40 cm⁻¹ the fit can be off by tens of cm⁻¹, and can hide a weak instability. A mode can be low because its atoms are heavy, so these shares needn't show which atom is held most loosely.", "At 300 K its phonons are strongly damped. Heat then also shifts their frequencies, which is left out, and can change the value by a third or more.", "A separate calculation of its harmonic spectrum, by frozen waves, found no imaginary mode at its own wavevectors.", "The remaining notes are on the crystal's structure and ground state.", "An estimate puts this formula's other structure higher. It rests on a stored DFT result in the DFT code's r²SCAN+U+rVV10, shifted by a fit to the scale of the DFT code's r²SCAN+U. Only the shift depends on a structure that a learned potential relaxed."]}, "run_times": {"this_property": ["Drawing of randomly displaced supercells: 1 s on 4 vCPUs (AMD EPYC).", "r²SCAN+U single point, 48 runs (spin-polarised): from 16 s (48 atoms, 4 k-points) to 65 s (80 atoms, 2×2×2 k-mesh) on 16 vCPUs (AMD EPYC), summing to 19 min.", "r²SCAN+U single point, 4 runs (spin-polarised): from 30 s (48 atoms, 2 k-points) to 36 s (64 atoms, 1 k-point) on 4 vCPUs (AMD EPYC), summing to 2.2 min.", "PBEsol+U single point, 5 runs (16 atoms, spin-polarised): from 8 s (3×3×3 k-mesh, light settings) to 17 s (5×5×5 k-mesh) on 4 vCPUs (AMD EPYC), summing to 53 s.", "PBEsol+U search for the lowest filling of the orbitals, 2 runs (16 atoms, 2×2×2 k-mesh, spin-polarised, light settings): 6 s each on 4 vCPUs (AMD EPYC).", "PBEsol+U relaxation (16 atoms, 3×3×3 k-mesh, spin-polarised, 6 steps): 21 s on 4 vCPUs (AMD EPYC).", "PBEsol+U single point with band energies, 2 runs (16 atoms, 5×5×5 k-mesh, spin-polarised): 10 s (bands at 29 k-points) and 12 s (bands at 38 k-points) on 16 vCPUs (AMD EPYC).", "PBEsol+U DFPT permittivity and Born charges with their ground state (16 atoms, 45 k-points, 96-point k-mesh for the field's response in a reduced basis, spin-polarised): 2.7 min on 16 vCPUs (AMD EPYC).", "phono3py and FourPhonon, phonon Boltzmann transport with three-phonon scattering and randomly sampled four-phonon processes, after a fit of force constants to given forces (8 atoms, 1,215 three-phonon q-points): 2.5 min on 16 vCPUs (Intel Xeon).", "Together these used 6.9 vCPU-hours."]}}